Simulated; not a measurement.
{"material": "amorphous SiO₂/largely crystalline HfO₂ with an oxide layer of 75% W and 25% Sr", "family": "dipole layers between amorphous silica and largely crystalline hafnia", "design": {"dopant": "W", "codopant": "Sr", "share": 25}, "added_cations_1e14_per_cm2": {"Sr": 1.81, "W": 5.44}, "method": "Learned potentials made this structure. NEP89 quenched the two films, and PET-MAD relaxed them, and then, with every mass set to 25 u, melted the middle of the stack at 5000 K, held it at 3200 K for 4.5 ps, cooled it to 1400 K in 9 ps and then to 100 K, and relaxed it. r²SCAN at 500 eV (PAW, Γ point, dipole correction) then relaxed it for up to 12 steps, towards 0.12 eV/Å. Atoms tagged 0 stayed where the potentials put them, and those tagged 2 moved as one body. The undoped stacks' and crystalline oxides' values were calculated beforehand in the DFT code, with the same PAW files. A threshold shift is the vacuum step of a blank, which is the same stack with a layer of HfO₂, less this stack's.", "check_against_measurements": "This method missed its check: for six elements, differences between mean shifts were 0.32 V off, where 0.25 was allowed and predicting no change gives 0.44. That supports a large change's direction, and not its size. The other quantities are unchecked. Measured with Sr alone, in other stacks: the most negative of five caps of unknown dose (Kirsch et al., Applied Physics Letters, 2008), whose shifts were 0.25 to 0.6 V in size (Sivasubramani et al., VLSI Symposium 2007). No measured shift was compared for W.", "limits": "There is no silicon channel, gate metal or fixed charge, and the layer was put at the interface by hand. The potentials have no explicit long-range electrostatics. PET-MAD's energies favour large dipoles more than r²SCAN's do, so it probably exaggerates differences between layers. The slab's free faces can set its gap. The melt's height is fixed by an assumed volume for each oxide, which the added thickness mostly repeats.", "note": "This is one small glass. Its step scatters from glass to glass by 0.6 to 1.2 V, depending on the layer, so only the mean of many is a prediction. A state's shares are as the DFT code divides it among the atoms, and another division would give other shares.", "zero_of_the_shifts": "The blank only adds HfO₂ to HfO₂, which should shift nothing, yet its vacuum step lies 0.26 ± 0.05 V from that of the stack with no layer, for an unknown cause. So the zero of these shifts is unsure by about that much, and those from the blank were mostly more negative than the measured ones.", "threshold_shift_of_all_cells_V": {"mean": -0.501, "standard_error": 0.077, "cells": 128, "mean_from_the_stack_with_no_layer": -0.236}, "r2SCAN": {"vacuum_step_hafnia_less_silica_eV": 0.055, "slab_gap_eV": 2.864, "highest_filled_state_shares": {"O": 0.95, "Si": 0.0, "Hf": 0.04, "W": 0.0, "Sr": 0.0}, "lowest_empty_state_shares": {"O": 0.41, "Si": 0.01, "Hf": 0.03, "W": 0.55, "Sr": 0.0}, "threshold_shift_V": -1.884, "largest_force_left_eV_per_angstrom": 0.119, "dopants": {"Sr": {"effective_coordination_number": 5.13, "oxygen_bond_angstrom": 2.49, "share_of_its_oxygens_on_Si": 0.0, "share_of_its_oxygens_on_Hf": 0.55}, "W": {"effective_coordination_number": 4.37, "oxygen_bond_angstrom": 1.821, "share_of_its_oxygens_on_Si": 0.07, "share_of_its_oxygens_on_Hf": 0.68}}, "Si_O_Si_bridges": 47, "oxygens_on_one_Si": 2, "O_O_bonds": 0}, "structure_from_the_learned_potentials": {"cell_angstrom": [10.5, 10.5, 30.0], "elements": "O O Si O O Si O O O O Si Si O Si O O Si Si Si O Si O O O Si Si O O O O Si Si O O O O Si O O O O O Si O Si Si O Si O O O O Si O O O O O O O O Si O Si Si Si O O Si O O O O O Hf O O O O O O Hf Hf Hf Hf O Hf Hf O O O O O O O Hf O Hf O O O O O O Hf O Hf Hf O O Hf O Hf O O O O O Hf Hf Hf O O Hf O O O Hf O O O Hf Hf O O Hf O O O O Hf Hf O O W O O O Sr O O O O W O O O W O Sr W O W O O O O O O O W O", "tags": "1001110011011110011100101001010001101000000101000011000101100111111101012112212121111221111122222121122112221122212211111111222211122122121122221111111111111111111111111111", "positions_angstrom": [[2.483, 4.179, 11.622], [4.109, 6.675, 7.185], [1.584, 4.051, 7.708], [9.13, 9.257, 11.937], [7.415, 5.649, 10.711], [1.975, 3.234, 10.402], [2.352, 7.379, 5.432], [8.678, 5.124, 7.326], [3.099, 2.208, 9.819], [8.821, 3.214, 9.376], [1.629, 8.667, 6.153], [8.661, 5.399, 11.707], [1.177, 8.428, 12.338], [1.655, 8.862, 9.309], [6.526, 10.186, 11.825], [1.655, 8.47, 7.779], [7.398, 9.168, 8.242], [2.789, 8.134, 11.876], [8.032, 10.273, 11.18], [7.932, 2.867, 15.809], [3.836, 0.393, 6.01], [2.869, 3.189, 7.24], [3.146, 6.669, 12.536], [0.127, 3.354, 7.544], [3.692, 5.218, 11.985], [7.943, 5.652, 5.962], [7.91, 9.407, 5.142], [0.176, 8.56, 9.925], [6.96, 10.434, 7.321], [2.691, 8.019, 10.251], [5.672, 6.67, 7.605], [6.789, 10.482, 5.7], [5.194, 10.15, 5.46], [2.065, 10.425, 9.372], [3.871, 9.345, 12.211], [5.534, 3.272, 6.367], [10.278, 8.177, 11.441], [0.074, 8.82, 5.665], [6.182, 8.06, 8.301], [6.534, 6.389, 6.274], [7.602, 4.289, 5.089], [2.514, 9.981, 5.758], [3.943, 3.288, 6.011], [4.638, 0.066, 10.01], [9.007, 8.393, 5.867], [4.923, 0.005, 11.608], [3.984, 0.674, 7.616], [2.973, 6.073, 6.179], [8.116, 2.613, 6.992], [3.692, 1.853, 5.256], [0.605, 2.386, 10.688], [1.697, 4.357, 9.281], [9.042, 3.619, 7.84], [3.614, 4.779, 5.357], [7.008, 1.477, 5.056], [4.654, 5.708, 10.765], [8.846, 6.849, 5.314], [4.622, 4.232, 12.918], [9.354, 3.949, 11.68], [8.65, 8.45, 7.466], [5.913, 5.393, 8.573], [3.446, 0.758, 9.15], [8.714, 1.269, 11.172], [9.496, 2.639, 10.732], [5.478, 2.962, 12.276], [5.999, 5.026, 10.163], [9.698, 6.653, 11.578], [5.947, 3.488, 10.76], [7.038, 2.917, 5.826], [7.871, 9.69, 9.682], [1.665, 5.462, 6.93], [4.678, 1.535, 12.141], [0.516, 6.154, 24.938], [1.287, 5.897, 17.478], [7.648, 3.82, 17.665], [8.157, 7.895, 22.929], [5.436, 0.899, 23.124], [7.178, 5.311, 19.192], [8.201, 2.643, 24.883], [6.271, 0.747, 20.662], [0.511, 2.654, 24.943], [5.469, 2.497, 19.556], [2.831, 4.602, 20.829], [5.37, 6.275, 19.501], [5.514, 9.622, 19.733], [0.509, 9.656, 24.944], [6.909, 4.394, 24.51], [8.486, 7.962, 20.574], [1.314, 2.175, 21.256], [1.196, 1.111, 14.7], [9.453, 7.44, 18.848], [4.15, 7.917, 19.429], [8.157, 4.392, 22.925], [8.201, 9.64, 24.889], [5.436, 4.399, 23.12], [1.659, 7.905, 24.515], [0.186, 0.902, 23.127], [8.255, 0.907, 20.717], [2.906, 7.91, 22.928], [3.915, 2.383, 21.058], [6.703, 3.293, 20.88], [8.156, 0.891, 22.931], [5.436, 7.902, 23.122], [9.343, 2.643, 21.207], [4.499, 0.418, 16.594], [0.184, 7.904, 23.128], [4.321, 2.65, 23.41], [6.907, 7.895, 24.513], [4.965, 9.118, 15.318], [7.683, 9.678, 19.245], [1.657, 0.904, 24.518], [8.206, 6.139, 24.884], [9.572, 2.649, 23.412], [9.313, 3.911, 18.958], [5.76, 2.648, 24.938], [2.952, 9.656, 24.888], [2.109, 1.036, 19.135], [4.048, 9.837, 21.19], [8.309, 4.397, 20.724], [2.648, 7.99, 20.762], [8.424, 0.224, 17.714], [1.622, 8.392, 18.962], [1.729, 6.253, 20.796], [0.316, 2.576, 19.347], [2.907, 4.402, 22.924], [2.957, 6.154, 24.879], [2.954, 2.657, 24.886], [9.574, 6.148, 23.411], [9.73, 0.83, 19.224], [5.379, 9.224, 17.726], [4.267, 6.162, 21.307], [9.57, 9.651, 23.415], [6.906, 0.894, 24.515], [6.517, 7.78, 20.39], [5.763, 6.148, 24.934], [4.324, 6.151, 23.406], [9.145, 6.174, 21.288], [0.186, 4.399, 23.126], [4.336, 4.501, 19.422], [9.188, 9.669, 21.335], [1.662, 4.402, 24.513], [4.32, 9.652, 23.413], [5.759, 9.647, 24.941], [2.907, 0.908, 22.931], [1.455, 1.057, 16.423], [1.772, 3.915, 19.351], [5.74, 3.42, 17.682], [10.163, 0.246, 16.658], [10.149, 9.665, 14.459], [3.152, 1.986, 16.484], [8.068, 0.453, 14.122], [5.445, 6.637, 17.335], [6.467, 6.99, 14.762], [6.993, 1.636, 14.847], [6.746, 2.714, 13.245], [5.18, 1.375, 14.855], [6.794, 0.625, 16.494], [8.087, 6.245, 14.766], [0.737, 2.537, 17.311], [3.024, 4.205, 17.293], [2.469, 0.861, 20.864], [9.335, 7.37, 14.391], [5.991, 8.132, 16.408], [2.577, 10.1, 16.643], [7.572, 1.925, 18.647], [4.742, 0.821, 18.61], [0.318, 8.227, 16.402], [8.042, 5.272, 13.236], [8.347, 5.404, 16.309], [7.707, 8.621, 16.563], [0.543, 7.427, 17.925], [1.584, 9.809, 21.187]]}, "structure_after_r2SCAN": {"cell_angstrom": [10.5, 10.5, 30.0], "elements": "O O Si O O Si O O O O Si Si O Si O O Si Si Si O Si O O O Si Si O O O O Si Si O O O O Si O O O O O Si O Si Si O Si O O O O Si O O O O O O O O Si O Si Si Si O O Si O O O O O Hf O O O O O O Hf Hf Hf Hf O Hf Hf O O O O O O O Hf O Hf O O O O O O Hf O Hf Hf O O Hf O Hf O O O O O Hf Hf Hf O O Hf O O O Hf O O O Hf Hf O O Hf O O O O Hf Hf O O W O O O Sr O O O O W O O O W O Sr W O W O O O O O O O W O", "tags": "1001110011011110011100101001010001101000000101000011000101100111111101012112212121111221111122222121122112221122212211111111222211122122121122221111111111111111111111111111", "positions_angstrom": [[2.456, 4.287, 11.619], [4.109, 6.675, 7.185], [1.584, 4.051, 7.708], [9.164, 9.447, 11.92], [7.335, 5.772, 10.806], [1.938, 3.311, 10.436], [2.352, 7.379, 5.432], [8.678, 5.124, 7.326], [3.03, 2.25, 9.842], [8.816, 3.343, 9.395], [1.629, 8.667, 6.153], [8.595, 5.588, 11.815], [1.201, 8.555, 12.333], [1.653, 8.908, 9.306], [6.546, 10.268, 11.835], [1.655, 8.47, 7.779], [7.398, 9.168, 8.242], [2.798, 8.24, 11.877], [8.029, 10.381, 11.152], [7.953, 3.658, 15.82], [3.836, 0.393, 6.01], [2.869, 3.189, 7.24], [3.155, 6.775, 12.537], [0.127, 3.354, 7.544], [3.672, 5.321, 11.966], [7.943, 5.652, 5.962], [7.91, 9.407, 5.142], [0.184, 8.638, 9.939], [6.96, 10.434, 7.321], [2.709, 8.099, 10.252], [5.672, 6.67, 7.605], [6.789, 10.482, 5.7], [5.194, 10.15, 5.46], [2.059, 10.471, 9.337], [3.882, 9.449, 12.22], [5.534, 3.272, 6.367], [10.28, 8.32, 11.478], [0.074, 8.82, 5.665], [6.182, 8.06, 8.301], [6.534, 6.389, 6.274], [7.602, 4.289, 5.089], [2.514, 9.981, 5.758], [3.943, 3.288, 6.011], [4.64, 0.189, 10.047], [9.007, 8.393, 5.867], [4.945, 0.114, 11.646], [3.984, 0.674, 7.616], [2.973, 6.073, 6.179], [8.116, 2.613, 6.992], [3.692, 1.853, 5.256], [0.538, 2.54, 10.782], [1.687, 4.394, 9.268], [9.042, 3.619, 7.84], [3.614, 4.779, 5.357], [7.008, 1.477, 5.056], [4.608, 5.798, 10.722], [8.846, 6.849, 5.314], [4.611, 4.355, 12.889], [9.222, 4.101, 11.755], [8.65, 8.45, 7.466], [5.913, 5.393, 8.573], [3.437, 0.816, 9.16], [8.644, 1.401, 11.131], [9.424, 2.8, 10.797], [5.5, 3.09, 12.297], [5.972, 5.101, 10.182], [9.665, 6.809, 11.586], [5.894, 3.562, 10.738], [7.038, 2.917, 5.826], [7.854, 9.732, 9.672], [1.665, 5.462, 6.93], [4.74, 1.63, 12.224], [0.664, 7.05, 25.048], [1.485, 6.691, 17.734], [7.766, 4.607, 17.77], [8.304, 8.791, 23.04], [5.584, 1.796, 23.235], [7.286, 6.077, 19.348], [8.348, 3.539, 24.994], [6.402, 1.52, 20.748], [0.659, 3.55, 25.054], [5.597, 3.288, 19.703], [2.962, 5.453, 20.947], [5.498, 7.106, 19.604], [5.654, 10.416, 19.793], [0.657, 10.553, 25.055], [7.056, 5.291, 24.621], [8.618, 8.851, 20.715], [1.512, 3.048, 21.37], [1.256, 1.891, 14.8], [9.617, 8.283, 18.995], [4.288, 8.768, 19.545], [8.304, 5.288, 23.036], [8.348, 10.536, 25.0], [5.583, 5.296, 23.231], [1.806, 8.801, 24.626], [0.334, 1.798, 23.238], [8.359, 1.869, 20.856], [3.054, 8.807, 23.039], [4.095, 3.247, 21.185], [7.039, 3.903, 20.939], [8.304, 1.788, 23.042], [5.583, 8.799, 23.233], [9.581, 3.547, 21.325], [4.613, 1.171, 16.68], [0.332, 8.8, 23.239], [4.468, 3.546, 23.521], [7.055, 8.791, 24.624], [5.1, 9.852, 15.354], [7.818, 10.466, 19.308], [1.804, 1.801, 24.629], [8.353, 7.035, 24.995], [9.719, 3.545, 23.523], [9.451, 4.732, 19.055], [5.907, 3.544, 25.048], [3.1, 10.552, 24.999], [2.264, 1.845, 19.266], [4.176, 10.716, 21.272], [8.5, 5.269, 20.825], [2.781, 8.839, 20.878], [8.618, 1.029, 17.873], [1.774, 9.261, 19.048], [1.857, 7.11, 20.89], [0.481, 3.413, 19.478], [3.055, 5.299, 23.035], [3.105, 7.051, 24.99], [3.102, 3.554, 24.997], [9.721, 7.045, 23.522], [9.866, 1.69, 19.379], [5.532, 9.982, 17.778], [4.382, 7.041, 21.411], [9.717, 10.548, 23.526], [7.053, 1.791, 24.626], [6.662, 8.592, 20.486], [5.911, 7.044, 25.045], [4.472, 7.048, 23.517], [9.294, 7.055, 21.399], [0.333, 5.296, 23.237], [4.505, 5.316, 19.594], [9.278, 10.579, 21.446], [1.809, 5.298, 24.624], [4.467, 10.548, 23.524], [5.906, 10.544, 25.052], [3.054, 1.805, 23.042], [1.57, 1.83, 16.514], [1.948, 4.734, 19.447], [5.865, 4.227, 17.828], [10.373, 0.906, 16.832], [10.304, 10.25, 14.611], [3.268, 2.75, 16.599], [8.336, 1.12, 14.31], [5.5, 7.369, 17.463], [6.467, 7.538, 14.858], [7.164, 2.276, 14.958], [6.846, 3.007, 13.165], [5.315, 2.14, 15.004], [6.978, 1.314, 16.582], [8.108, 6.846, 14.809], [0.84, 3.29, 17.416], [3.237, 5.002, 17.42], [2.621, 1.679, 20.998], [9.299, 8.001, 14.341], [6.068, 8.836, 16.471], [2.708, 10.863, 16.695], [7.739, 2.712, 18.652], [4.907, 1.622, 18.69], [0.463, 8.867, 16.468], [8.077, 5.698, 13.374], [8.469, 6.138, 16.392], [7.799, 9.202, 16.552], [0.703, 8.222, 18.071], [1.698, 10.658, 21.322]]}, "run_times": ["melt and quench of 2 cells with the learned potential PET-MAD, 64 runs (172 atoms): 2,326 to 5,954 s each on 4 vCPUs (AMD EPYC, Intel Xeon).", "r²SCAN relaxation, 128 runs (172 atoms): 147 to 1,812 s each on 16 vCPUs (AMD EPYC, Intel Xeon).", "HSE06 single point, 4 runs (172 atoms): 486 to 867 s each on 16 vCPUs (AMD EPYC, Intel Xeon)."]}